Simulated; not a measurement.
{"formula": "HgCd3Te4", "space_group": "P-43m", "property": "Raman spectrum", "method": {"name": "harmonic modes at Γ, from force constants by displacements in r²SCAN+rVV10, and Born charges and Raman tensors by perturbation theory in r²SCAN, with Placzek's formula for a powder's areas at 532 nm and 300 K, off resonance", "program": "The DFT code, with our own scripts for the modes, their symmetries and their areas", "known_error": "In our tests on 40 insulators, half of 110 measured Raman lines were met within 1.4%, and nine in ten within 7%; the line of largest area was the one that is measured strongest in 8 of 10 crystals (whose spectra we took from memory), and no efficiency was set against a measured one."}, "notes": ["Strongest means of largest area. Widths aren't calculated, and a narrow line may stand taller.", "The values leave out spin–orbit coupling.", "The remaining notes are on the crystal's structure and ground state.", "The ground state's two gaps alone don't show whether spin–orbit coupling has inverted the bands.", "Without spin–orbit coupling, a narrow gap in r²SCAN+rVV10 of a compound of Sb, Te, Hg or Tl can be too wide as well as too narrow.", "With spin–orbit coupling a gap in r²SCAN+rVV10 is usually too narrow, unless the bands are inverted, so it needn't be nearer the real one than the gap without."], "caution": "Some of these results are doubtful; see the notes after them.", "values": {"lines_allowed_by_symmetry": 6, "strongest_line_cm-1": 129, "strongest_line_percent_of_area": 58, "strongest_line_efficiency_1e-9_per_cm_per_sr": 600, "total_efficiency_1e-9_per_cm_per_sr": 1000, "lines": [{"frequency_cm-1": 21, "symmetry": "T2", "area_percent_of_strongest": null, "kinetic_energy_and_motion": "Hg 43%, Te 30%, Cd 28%"}, {"frequency_cm-1": 112, "symmetry": "T2", "area_percent_of_strongest": 9, "kinetic_energy_and_motion": "Hg 36%, Cd 34%, Te 30%; stretches Hg–Te"}, {"frequency_cm-1": 129, "symmetry": "A1", "area_percent_of_strongest": 100, "kinetic_energy_and_motion": "Te 100%; stretches Hg–Te"}, {"frequency_cm-1": 131, "symmetry": "E", "area_percent_of_strongest": "<1", "kinetic_energy_and_motion": "Te 100%"}, {"frequency_cm-1": 135, "symmetry": "T2", "area_percent_of_strongest": 20, "kinetic_energy_and_motion": "Cd 65%, Te 35%; stretches Cd–Te"}, {"frequency_cm-1": 147, "symmetry": "T2", "area_percent_of_strongest": 42, "kinetic_energy_and_motion": "Te 57%, Cd 42%; stretches Cd–Te"}], "optical_modes_by_where_symmetry_allows_them": {"Raman": "A1 + E", "Raman and infrared": "4T2", "neither Raman nor infrared": "2T1"}, "mean_electronic_permittivity": 8.77}, "structure": {"cell": {"a": 6.519}, "sites": [["Hg", "1a", 0, 0, 0], ["Cd", "3c", 0, 0.5, 0.5], ["Te", "4e", 0.2506, 0.2506, 0.2506]], "relaxed_in": "r²SCAN+rVV10", "starting_structure": "an ordered model of a disordered alloy, made by putting other elements into a structure from the Materials Project or the Crystallography Open Database and relaxing it with the learned potential PET-OMat"}, "ground_state": {"method": "r²SCAN+rVV10", "program": "dft", "energy_above_hull_meV_per_atom": 4, "magnetic_order": "none"}, "notes_on_the_results": {"notes": ["Its lines under 50 cm⁻¹ aren't counted among the strongest, in the shares or in the efficiencies. They lie close to the laser's own line, and their areas go nearly as the inverse square of an unsure frequency. As calculated, and in percent of the strongest line above 50 cm⁻¹, the area is 1019 at 21 cm⁻¹.", "With a least direct gap of only 0.71 eV in r²SCAN+rVV10, the Raman strengths are rough, and in our test a gap of 1.2 eV gave ZnO the wrong strongest line. They grow fast as a gap narrows, so any error in the gap shows in them, and a laser of 2.33 eV that is near the real gap, or above it, gives other strengths, by resonance.", "Polar modes are given at their transverse frequencies, with only the Raman area that is scattered within about 15 cm⁻¹ of those. Their longitudinal and oblique waves scatter at other frequencies, up to 161 cm⁻¹, and are left out of the lines, the total and the shares.", "A separate calculation of its harmonic spectrum, by frozen waves, found no imaginary mode at its own wavevectors."]}, "run_times": {"this_property": ["r²SCAN+rVV10 finite-difference Γ-point phonons with their ground state (8 atoms, 128 k-points): 31 s on 16 vCPUs (AMD EPYC).", "r²SCAN DFPT permittivity and Born charges with their ground state (8 atoms, 128 k-points, 128-point k-mesh for the density and further k-points of its own for the field's response): 41 s on 16 vCPUs (AMD EPYC).", "r²SCAN DFPT Raman tensors and χ⁽²⁾ with their ground state (8 atoms, 4×4×4 k-mesh, 7×7×7 k-mesh for the density and further k-points of its own for the field's response): 2.2 min on 16 vCPUs (AMD EPYC).", "Together these used 54 vCPU-minutes."]}}